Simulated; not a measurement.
{"formula": "SnSbTe2", "space_group": "P4/mmm", "property": "Mössbauer parameters", "of": {"nucleus": "121Sb"}, "method": {"name": "r²SCAN+rVV10", "program": "dft", "known_error": "In our tests its isomer shifts missed 16 measured ones by 0.5 mm/s on average, and its quadrupole couplings missed 83 measured ones of various elements, three of them Sb's, by 10% in the median."}, "notes": ["The parameters are for atoms at rest. Velocities are for the γ ray of 37.13 keV. The coupling is eQVzz, for the ground level's tabulated quadrupole moment Q of −543 mb (Stone, IAEA, INDC(NDS)-0833, 2021).", "The isomer shift is against InSb, from the density at the nucleus by a straight line that is fitted to the measured shifts of 16 sites. In our tests that line put InSb itself at +0.47 mm/s, and not at zero. How well it ranks similar crystals hasn't been tested.", "Spin–orbit coupling is left out, which can move the gradients at and beside Sn, Sb and Te. In our tests it moved some heavy elements' by next to nothing, and Bi's in Bi₂Se₃ by over half."], "caution": "Some of these results are doubtful; see the notes after them.", "values": {"sites": {"Sb": {"isomer_shift_mm_per_s": -4.58, "quadrupole_coupling_mm_per_s": -0.54}}}, "structure": {"cell": {"a": 4.45, "c": 6.296}, "sites": [["Sn", "1a", 0, 0, 0], ["Sb", "1d", 0.5, 0.5, 0.5], ["Te", "1b", 0, 0, 0.5], ["Te", "1c", 0.5, 0.5, 0]], "relaxed_in": "r²SCAN+rVV10", "starting_structure": "a calculated one from the Alexandria database"}, "ground_state": {"method": "r²SCAN+rVV10", "program": "dft", "energy_above_hull_meV_per_atom": 94, "magnetic_order": "none"}, "notes_on_the_results": {"notes": ["At Sb, a coarser mesh of k-points changes the quadrupole coupling by 0.17 mm/s.", "So its gradient, in 10²¹ V/m², isn't given as a value: Vzz = +1.24 along c (towards a neighbouring Te) and η = 0.", "By Löwdin's projections, Sb's valence shell holds 1.91 s and 3.04 p electrons, of which the p orbital along the axis of Vzz holds 1.01 electrons, and the two across it 1.02 each on average. These counts move charge from anions to cations, so they compare only between sites with like neighbours, and to about 0.03 electron. In our tests an imbalance of under 0.2 electron followed the gradient poorly. In a few test crystals an s electron was worth about −19 mm/s of shift, and a p electron +1."]}, "run_times": {"this_property": ["r²SCAN+rVV10 single point with electric field gradients, 2 runs (4 atoms): 12 s (2,916 k-points) and 29 s (7,776 k-points) on 16 vCPUs (Intel Xeon).", "r²SCAN+rVV10 single point (4 atoms, 1,694 k-points): 41 s on 4 vCPUs (Intel Xeon).", "Together these used 14 vCPU-minutes."]}}